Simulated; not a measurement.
{"formula": "Ba3PdTe2O9", "space_group": "P-3m1", "property": "magnetic ground state among collinear orders", "method": {"name": "r²SCAN", "program": "dft", "known_error": "On oxides and halides that come out as metals without a U in our tests, it told rightly whether a magnet has a net moment or is an antiferromagnet in 25 of 44, and gave moments to 32 of 38 that have no magnetic order. Its competing phases and elements may have used any of our builds. Put on one zero, their energies agreed within 0.13 meV per atom in nine of ten, but about one magnetic run in fifty ended in another state."}, "notes": ["The moments are spins alone, and a site's is that within a sphere whose radius is about 0.4 of its atom's shortest bond.", "The values with spin–orbit coupling rest on a further run, with no atom moved and the spins started along c. All the others leave it out.", "Without a U, r²SCAN can turn an insulating oxide or halide with moments into a metal.", "r²SCAN can give a metal moments that are too large, or that the real one lacks, and can choose the wrong order."], "caution": "Some of these results are doubtful; see the notes after them.", "structure": {"cell": {"a": 5.93, "c": 7.288}, "sites": [["Ba", "1a", 0, 0, 0], ["Ba", "2d", "1/3", "2/3", 0.3394], ["Pd", "1b", 0, 0, 0.5], ["Te", "2d", "1/3", "2/3", 0.8271], ["O", "3e", 0.5, 0, 0], ["O", "6i", 0.1752, 0.8248, 0.6796]], "relaxed_in": "r²SCAN", "starting_structure": "a calculated one from the Alexandria database"}, "values": {"magnetic_order": "antiferromagnetic", "kind_of_order_is_decided_in_this_method": true, "net_moment_μB_per_formula_unit": 0.0, "site_moments_μB": {"Pd": [0.96, -0.96]}, "with_spin_orbit": {"sizes_of_spin_moments_μB": {"Pd": 0.95}}, "without_it_on_the_same_k_points": {"sizes_of_spin_moments_μB": {"Pd": 0.96}}, "list_of_orders": [{"order": "the ground state's order (spins opposed in none of the Pd–Pd pairs at 5.93 Å and all at 7.29 Å)", "energy_meV_per_magnetic_atom": -46}, {"order": "parallel spins", "energy_meV_per_magnetic_atom": 0}, {"order": "spins opposed in 2/3 of the Pd–Pd pairs at 5.93 Å and all at 7.29 Å", "energy_meV_per_magnetic_atom": 68}, {"order": "spins opposed in 2/3 of the Pd–Pd pairs at 5.93 Å and none at 7.29 Å", "energy_meV_per_magnetic_atom": 68}]}, "ground_state": {"method": "r²SCAN", "program": "dft", "energy_above_hull_meV_per_atom": 94}, "notes_on_the_results": {"notes": ["By their coarse meshes of k-points, the list's energies can be several meV off.", "Spins are parallel out to 5.93 Å, and opposed in all of the Pd–Pd pairs at 7.29 Å and in all at 9.40 Å. The spins form alternating (001) layers, 7.3 Å apart.", "This is the lowest state found from five collinear starts. The list's distances and energies, per Pd, are from rougher runs with fewer k-points, on the structure relaxed from parallel spins. With the two compared states relaxed and with the full k-points, this state lies 41 meV per Pd below parallel spins. The list leaves out the state without moments, which lies at +181."]}}